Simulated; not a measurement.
{"formula": "KNaBe2F6", "space_group": "C2/c", "property": "spin–orbit splittings at the band edges", "method": {"name": "r²SCAN with spin–orbit coupling", "program": "dft", "known_error": "In our tests on 11 semiconductors with no atom heavier than tellurium, r²SCAN's split-off energies were typically 5% under the measured ones (in Carrier and Wei, arXiv:cond-mat/0403409), while its gaps are usually too narrow, and its spin splittings have had only one test against measurement (Sakano et al., arXiv:1205.3005)."}, "notes": ["The bands, and so the gap, were made self-consistent with spin–orbit coupling, with no atom moved.", "The crystal has an inversion, which with time reversal keeps every level twofold, so no band's spins are split.", "Coordinates of k are in the reciprocal axes of the conventional cell.", "The remaining notes are on the crystal's structure and ground state.", "The gap of a halide in r²SCAN is typically 25 to 35% too narrow, by our tests."], "values": {"r²SCAN_gap_without_the_coupling_eV": 8.27, "r²SCAN_gap_with_the_coupling_eV": 8.27, "valence_top_at": "zone-boundary point k = (0, 1, 0)", "conduction_bottom_at": "Γ", "valence_spin_splitting_meV": 0, "valence_spin_splitting_coefficient_α_eV_Å": 0, "conduction_spin_splitting_meV": 0, "conduction_spin_splitting_coefficient_α_eV_Å": 0}, "structure": {"cell": {"a": 9.879, "b": 9.852, "c": 5.098, "beta": 99.9}, "sites": [["K", "4e", 0, 0.1894, 0.25], ["Na", "4e", 0, 0.6024, 0.25], ["Be", "8f", 0.2177, 0.0842, 0.786], ["F", "8f", 0.1271, 0.419, 0.1632], ["F", "8f", 0.1494, 0.2206, 0.734], ["F", "8f", 0.1622, 0.0107, 0.0288]], "relaxed_in": "r²SCAN", "starting_structure": "a calculated one from the Alexandria database"}, "ground_state": {"method": "r²SCAN", "program": "dft", "energy_above_hull_meV_per_atom": 0, "magnetic_order": "none"}, "notes_on_the_results": {"notes": ["Without the coupling, neither edge is a threefold level that lies clear of the other bands, so no split-off energy is given."]}, "run_times": {"this_property": ["r²SCAN+SOC single point with band energies (20 atoms, 40 k-points, with a search for the band edges over many further k-points): 18 s on 16 vCPUs (Intel Xeon)."]}}